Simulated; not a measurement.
{"material": "amorphous SiO₂/largely crystalline HfO₂ with an oxide layer of 75% Sc and 25% La", "family": "dipole layers between amorphous silica and largely crystalline hafnia", "design": {"dopant": "La", "codopant": "Sc", "share": 75}, "added_cations_1e14_per_cm2": {"La": 1.81, "Sc": 5.44}, "method": "Learned potentials made this structure. NEP89 quenched the two films, and PET-MAD relaxed them, and then, with every mass set to 25 u, melted the middle of the stack at 5000 K, held it at 3200 K for 4.5 ps, cooled it to 1400 K in 9 ps and then to 100 K, and relaxed it. r²SCAN at 500 eV (PAW, Γ point, dipole correction) then relaxed it for up to 12 steps, towards 0.12 eV/Å. Atoms tagged 0 stayed where the potentials put them, and those tagged 2 moved as one body. The undoped stacks' and crystalline oxides' values were calculated beforehand in the DFT code, with the same PAW files. A threshold shift is the vacuum step of a blank, which is the same stack with a layer of HfO₂, less this stack's.", "check_against_measurements": "This method missed its check: for six elements, differences between mean shifts were 0.32 V off, where 0.25 was allowed and predicting no change gives 0.44. That supports a large change's direction, and not its size. The other quantities are unchecked. Measured with Sc alone, in other stacks: −0.05 V for a whole film of its oxide, with fixed charge taken out (Adachi et al., ECS Transactions 11(4), 157, 2007).", "limits": "There is no silicon channel, gate metal or fixed charge, and the layer was put at the interface by hand. The potentials have no explicit long-range electrostatics. PET-MAD's energies favour large dipoles more than r²SCAN's do, so it probably exaggerates differences between layers. The slab's free faces can set its gap. The melt's height is fixed by an assumed volume for each oxide, which the added thickness mostly repeats.", "note": "This is one small glass. Its step scatters from glass to glass by 0.6 to 1.2 V, depending on the layer, so only the mean of many is a prediction. A state's shares are as the DFT code divides it among the atoms, and another division would give other shares.", "zero_of_the_shifts": "The blank only adds HfO₂ to HfO₂, which should shift nothing, yet its vacuum step lies 0.26 ± 0.05 V from that of the stack with no layer, for an unknown cause. So the zero of these shifts is unsure by about that much, and those from the blank were mostly more negative than the measured ones.", "threshold_shift_of_all_cells_V": {"mean": -0.344, "standard_error": 0.061, "cells": 128, "mean_from_the_stack_with_no_layer": -0.079}, "r2SCAN": {"vacuum_step_hafnia_less_silica_eV": -1.37, "slab_gap_eV": 3.64, "highest_filled_state_shares": {"Si": 0.02, "O": 0.9, "Hf": 0.02, "Sc": 0.01, "La": 0.05}, "lowest_empty_state_shares": {"Si": 0.0, "O": 0.47, "Hf": 0.52, "Sc": 0.0, "La": 0.01}, "threshold_shift_V": 0.21, "largest_force_left_eV_per_angstrom": 0.055, "dopants": {"La": {"effective_coordination_number": 4.71, "oxygen_bond_angstrom": 2.41, "share_of_its_oxygens_on_Si": 0.25, "share_of_its_oxygens_on_Hf": 0.67}, "Sc": {"effective_coordination_number": 4.82, "oxygen_bond_angstrom": 2.06, "share_of_its_oxygens_on_Si": 0.5, "share_of_its_oxygens_on_Hf": 0.58}}, "Si_O_Si_bridges": 40, "oxygens_on_one_Si": 16, "O_O_bonds": 0}, "structure_from_the_learned_potentials": {"cell_angstrom": [10.5, 10.5, 29.0], "elements": "Si Si O O Si O Si O Si Si O O O O O O Si O O Si O O Si O O O O O Si O O O O Si O O Si Si O O Si O Si Si O O Si Si O O O O O O Si O O O O O O O Si O O Si O Si Si O O Si O O O O O O Hf O Hf O O O Hf O O O O O O O Hf O O Hf O O O Hf O Hf Hf Hf Hf O Hf O Hf Hf O Hf O O O O O Hf O O Hf Hf O O Hf Hf O O O O O O O O O Hf Hf O O O Hf O Hf Hf O O Sc O O O Sc O La Sc O O Sc O Sc La O O O Sc", "tags": "01010000111000011101111001001111111001100001110001010110001110011110111022211112211121111122122211112122122121122121211221212111121112221121111211111111111111111111", "positions_angstrom": [[4.026, 0.804, 6.073], [0.485, 3.064, 12.693], [7.85, 9.579, 5.227], [0.439, 4.211, 13.857], [6.425, 9.243, 5.985], [7.815, 1.216, 8.441], [9.622, 6.257, 5.902], [5.628, 2.714, 8.72], [4.944, 7.941, 11.071], [4.44, 6.126, 13.347], [1.178, 6.894, 14.447], [0.784, 2.546, 5.382], [5.471, 4.987, 5.433], [0.204, 5.222, 5.202], [9.85, 6.064, 7.521], [5.36, 7.598, 9.535], [7.041, 2.251, 9.454], [1.822, 9.845, 9.398], [6.724, 6.075, 7.494], [6.472, 6.474, 9.04], [10.276, 4.64, 9.722], [3.706, 3.818, 10.199], [9.051, 4.061, 10.592], [9.876, 7.841, 5.555], [8.093, 5.905, 5.393], [3.757, 1.459, 11.537], [2.8, 4.302, 5.321], [1.184, 4.244, 7.395], [0.229, 5.827, 13.647], [7.486, 8.534, 17.328], [1.637, 6.185, 9.09], [2.219, 1.877, 9.386], [5.697, 0.227, 12.934], [4.789, 4.046, 9.002], [5.785, 5.148, 9.657], [3.598, 0.368, 7.606], [8.024, 10.09, 8.35], [0.891, 9.316, 10.61], [9.869, 7.289, 17.102], [4.524, 2.376, 5.917], [1.084, 0.961, 5.685], [5.212, 10.276, 5.601], [9.383, 9.387, 5.797], [8.77, 8.122, 10.373], [6.763, 1.843, 10.956], [6.206, 7.903, 12.04], [1.238, 4.073, 5.783], [2.177, 0.593, 8.395], [4.113, 4.438, 7.574], [4.255, 9.396, 11.145], [6.049, 7.687, 5.586], [3.944, 6.771, 11.795], [2.629, 0.649, 5.204], [8.1, 9.511, 9.85], [4.236, 0.087, 12.269], [6.734, 9.429, 7.587], [9.28, 9.691, 7.402], [1.032, 0.646, 7.273], [8.102, 3.483, 9.434], [1.805, 3.201, 11.753], [1.736, 8.46, 11.73], [10.432, 10.447, 5.104], [4.257, 4.004, 6.016], [0.106, 0.027, 11.345], [7.916, 6.919, 9.665], [2.858, 2.537, 10.724], [10.346, 8.207, 9.978], [0.467, 5.274, 8.415], [10.088, 0.346, 12.883], [8.508, 0.572, 13.026], [5.904, 5.453, 13.246], [6.55, 6.152, 5.9], [5.543, 9.721, 23.084], [8.009, 8.302, 21.742], [2.993, 9.845, 23.198], [7.257, 8.455, 14.585], [4.671, 2.24, 14.749], [0.298, 1.023, 21.168], [6.772, 3.026, 16.928], [0.016, 9.872, 23.241], [9.845, 1.298, 22.888], [4.34, 7.376, 14.448], [10.217, 6.527, 19.412], [7.49, 3.015, 15.152], [9.612, 4.635, 22.755], [2.06, 8.144, 17.76], [7.7, 9.982, 19.604], [2.926, 0.938, 17.563], [9.068, 2.692, 19.939], [0.28, 4.625, 21.113], [3.104, 6.502, 23.125], [8.033, 4.45, 21.571], [3.921, 1.136, 19.322], [0.608, 2.961, 23.034], [8.478, 6.328, 23.215], [6.764, 9.906, 21.515], [3.217, 10.233, 13.506], [0.456, 1.617, 13.413], [5.429, 4.989, 21.059], [1.774, 8.779, 13.992], [5.572, 1.246, 21.279], [5.505, 7.878, 16.039], [4.248, 8.184, 22.636], [1.938, 2.957, 21.509], [3.589, 8.275, 19.221], [2.76, 8.211, 21.222], [1.649, 9.908, 21.591], [7.628, 4.28, 18.151], [4.3, 0.998, 22.888], [9.172, 0.988, 19.04], [0.104, 4.352, 18.069], [9.67, 7.977, 22.792], [0.418, 6.388, 23.097], [5.323, 8.173, 20.912], [2.838, 4.749, 21.281], [6.823, 6.321, 16.073], [5.825, 1.688, 23.896], [8.414, 7.274, 15.709], [7.878, 1.272, 17.56], [8.695, 2.908, 23.597], [6.974, 6.276, 21.698], [9.059, 4.655, 19.464], [8.083, 0.818, 22.167], [0.296, 1.401, 17.859], [4.367, 4.885, 22.79], [1.362, 10.059, 17.653], [4.7, 7.275, 17.834], [10.13, 9.584, 18.703], [2.529, 6.409, 19.479], [3.524, 2.962, 22.959], [0.348, 8.224, 21.272], [5.441, 1.844, 18.272], [5.059, 4.124, 16.793], [5.596, 6.714, 23.072], [2.778, 1.093, 21.367], [1.731, 6.412, 21.527], [1.098, 6.29, 17.947], [2.319, 9.998, 19.538], [6.056, 4.241, 23.576], [2.471, 4.879, 17.194], [1.572, 2.981, 17.597], [0.428, 5.995, 12.067], [8.8, 8.032, 18.852], [6.885, 2.755, 22.657], [2.656, 2.882, 19.387], [7.738, 6.497, 19.785], [3.579, 0.767, 15.483], [4.865, 9.879, 19.073], [5.159, 9.876, 16.244], [1.915, 9.818, 15.705], [6.42, 10.364, 17.842], [8.165, 4.967, 11.584], [4.474, 4.978, 18.783], [3.636, 3.888, 15.362], [3.379, 5.006, 13.737], [9.178, 6.195, 14.142], [7.285, 9.501, 12.893], [8.654, 8.101, 11.976], [7.586, 6.393, 12.685], [6.604, 2.578, 13.161], [0.016, 9.547, 13.767], [9.711, 3.02, 11.679], [2.232, 2.549, 15.78], [1.905, 6.478, 10.966]]}, "structure_after_r2SCAN": {"cell_angstrom": [10.5, 10.5, 29.0], "elements": "Si Si O O Si O Si O Si Si O O O O O O Si O O Si O O Si O O O O O Si O O O O Si O O Si Si O O Si O Si Si O O Si Si O O O O O O Si O O O O O O O Si O O Si O Si Si O O Si O O O O O O Hf O Hf O O O Hf O O O O O O O Hf O O Hf O O O Hf O Hf Hf Hf Hf O Hf O Hf Hf O Hf O O O O O Hf O O Hf Hf O O Hf Hf O O O O O O O O O Hf Hf O O O Hf O Hf Hf O O Sc O O O Sc O La Sc O O Sc O Sc La O O O Sc", "tags": "01010000111000011101111001001111111001100001110001010110001110011110111022211112211121111122122211112122122121122121211221212111121112221121111211111111111111111111", "positions_angstrom": [[4.026, 0.804, 6.073], [0.48, 2.963, 12.664], [7.85, 9.579, 5.227], [0.447, 4.116, 13.819], [6.425, 9.243, 5.985], [7.815, 1.216, 8.441], [9.622, 6.257, 5.902], [5.628, 2.714, 8.72], [4.953, 7.921, 10.94], [4.431, 6.029, 13.16], [1.236, 6.764, 14.366], [0.784, 2.546, 5.382], [5.471, 4.987, 5.433], [0.204, 5.222, 5.202], [9.85, 6.064, 7.521], [5.35, 7.581, 9.409], [7.053, 2.259, 9.415], [1.854, 9.82, 9.365], [6.724, 6.075, 7.494], [6.477, 6.448, 9.024], [10.312, 4.604, 9.717], [3.667, 3.839, 10.172], [9.076, 4.017, 10.57], [9.876, 7.841, 5.555], [8.093, 5.905, 5.393], [3.804, 1.442, 11.423], [2.8, 4.302, 5.321], [1.184, 4.244, 7.395], [0.262, 5.725, 13.562], [7.695, 8.361, 17.16], [1.648, 6.193, 9.044], [2.188, 1.89, 9.355], [5.729, 0.154, 12.794], [4.784, 4.044, 8.995], [5.782, 5.135, 9.665], [3.598, 0.368, 7.606], [8.024, 10.09, 8.35], [0.922, 9.225, 10.539], [9.995, 7.033, 16.92], [4.524, 2.376, 5.917], [1.084, 0.961, 5.685], [5.212, 10.276, 5.601], [9.383, 9.387, 5.797], [8.784, 8.093, 10.32], [6.796, 1.797, 10.897], [6.221, 7.862, 11.897], [1.238, 4.073, 5.783], [2.177, 0.593, 8.395], [4.113, 4.438, 7.574], [4.263, 9.371, 10.992], [6.049, 7.687, 5.586], [3.981, 6.717, 11.643], [2.629, 0.649, 5.204], [8.089, 9.487, 9.843], [4.274, 0.053, 12.12], [6.734, 9.429, 7.587], [9.28, 9.691, 7.402], [1.032, 0.646, 7.273], [8.113, 3.49, 9.396], [1.801, 3.123, 11.734], [1.762, 8.323, 11.625], [10.432, 10.447, 5.104], [4.257, 4.004, 6.016], [0.166, -0.064, 11.31], [7.915, 6.877, 9.662], [2.854, 2.521, 10.683], [10.337, 8.184, 9.878], [0.467, 5.274, 8.415], [10.144, 0.225, 12.847], [8.562, 0.451, 12.968], [5.908, 5.398, 13.13], [6.55, 6.152, 5.9], [5.791, 9.489, 22.84], [8.257, 8.07, 21.498], [3.242, 9.612, 22.954], [7.269, 8.26, 14.401], [4.83, 2.119, 14.558], [0.558, 0.812, 20.933], [6.955, 2.821, 16.741], [0.264, 9.64, 22.997], [10.093, 1.066, 22.644], [4.275, 7.288, 14.244], [10.466, 6.308, 19.206], [7.712, 2.902, 15.001], [9.86, 4.403, 22.511], [2.227, 7.931, 17.525], [7.905, 9.779, 19.373], [3.098, 0.756, 17.346], [9.281, 2.456, 19.698], [0.523, 4.393, 20.87], [3.353, 6.27, 22.881], [8.281, 4.218, 21.327], [4.117, 0.911, 19.089], [0.856, 2.729, 22.79], [8.726, 6.095, 22.972], [7.013, 9.674, 21.271], [3.247, 10.16, 13.33], [0.463, 1.521, 13.384], [5.686, 4.733, 20.818], [1.866, 8.626, 13.831], [5.821, 1.014, 21.035], [5.553, 7.701, 15.763], [4.496, 7.952, 22.392], [2.186, 2.725, 21.265], [3.751, 8.054, 18.953], [3.009, 7.979, 20.978], [1.898, 9.676, 21.347], [7.804, 4.067, 17.963], [4.548, 0.766, 22.644], [9.349, 0.772, 18.768], [0.299, 4.131, 17.84], [9.918, 7.745, 22.549], [0.666, 6.155, 22.853], [5.588, 7.926, 20.685], [3.086, 4.517, 21.037], [6.884, 6.164, 15.866], [6.074, 1.456, 23.652], [8.473, 7.148, 15.592], [8.051, 1.045, 17.306], [8.944, 2.675, 23.353], [7.222, 6.044, 21.454], [9.276, 4.424, 19.231], [8.332, 0.585, 21.923], [0.465, 1.192, 17.592], [4.616, 4.653, 22.546], [1.538, 9.873, 17.444], [4.853, 7.067, 17.58], [10.334, 9.379, 18.497], [2.729, 6.179, 19.225], [3.772, 2.73, 22.715], [0.595, 7.991, 21.031], [5.625, 1.614, 18.047], [5.223, 3.903, 16.591], [5.844, 6.482, 22.828], [3.026, 0.861, 21.123], [1.979, 6.18, 21.283], [1.277, 6.073, 17.69], [2.512, 9.777, 19.301], [6.304, 4.008, 23.332], [2.642, 4.661, 16.921], [1.762, 2.762, 17.364], [0.459, 5.89, 11.988], [9.031, 7.812, 18.673], [7.133, 2.523, 22.413], [2.846, 2.668, 19.154], [7.981, 6.261, 19.551], [3.734, 0.623, 15.271], [5.052, 9.65, 18.869], [5.302, 9.684, 16.038], [2.095, 9.635, 15.529], [6.6, 10.131, 17.622], [8.176, 4.887, 11.573], [4.67, 4.774, 18.566], [3.769, 3.75, 15.158], [3.385, 4.89, 13.523], [9.218, 6.106, 14.007], [7.304, 9.438, 12.773], [8.697, 8.046, 11.923], [7.599, 6.367, 12.614], [6.732, 2.548, 13.047], [0.105, 9.427, 13.712], [9.716, 2.94, 11.633], [2.416, 2.345, 15.544], [1.974, 6.3, 10.913]]}, "run_times": ["melt and quench of 2 cells with the learned potential PET-MAD, 64 runs (164 atoms): 1,986 to 5,424 s each on 4 vCPUs (AMD EPYC, Intel Xeon).", "r²SCAN relaxation, 128 runs (164 atoms): 110 to 802 s each on 16 vCPUs (AMD EPYC, Intel Xeon).", "HSE06 single point, 4 runs (164 atoms): 373 to 626 s each on 16 vCPUs (AMD EPYC, Intel Xeon)."]}